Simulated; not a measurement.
{"material": "amorphous Al₀.₉La₀.₁O₁.₅ on InGaAs₂", "family": "amorphous insulators on silicon, germanium and other cubic channels", "design": {"channel": "InGaAs2", "host": "Al", "guest": "La", "share": 0.1, "nitrogen": 0}, "what": "one periodic stack of amorphous Al₀.₉La₀.₁O₁.₅ and InGaAs₂(001), with two interfaces", "formula": "Al59Ga24In24La7As40O111", "method": "A stack is periodic, with two abrupt interfaces on InGaAs₂(001), and has no native oxide, interlayer, hydrogen or fixed charge. Both of the channel's faces end in Ga and In. The insulator has just enough extra anions to take the electrons of the faces' cut bonds. The channel is an unstrained, ordered cell of eight atoms, and not a random alloy. The insulator was melted and quenched between the faces by the learned potential PET-MAD, with every mass set to 25 u, under restraints that keep the channel whole, its back bonds free of anions, the anions apart and the film unpolarised. Then r²SCAN relaxed it for up to about eight steps at one k-point, with the channel's inner planes held, and lined up the two sides by the potentials at their atoms. The insulator's edges are medians over 6 cells of the glass alone, which PET-MAD quenched and r²SCAN relaxed. They are from PBE0 with 1/ε∞ of exact exchange, in one snapshot of PET-MAD's zero-point and 300 K vibrations. The channel's edges are HSE06's at r²SCAN's lattice, with the valence edge raised as spin–orbit coupling raises r²SCAN's. The code is our DFT code, but for the channel's lattice and spin–orbit shift and the glass's ε∞, which are VASP's.", "check_against_measurements": {"summary": "This method failed its check, against internal photoemission from one group on 12 channels and photoemission from seven groups on silicon. Between channels, a change in the insulator's conduction edge over the channel's valence edge was 0.68 eV off (root mean square), where 0.5 was allowed and predicting no change gives 0.70. A change of insulator was 0.69 eV off for electrons, against 0.64, and 0.87 for holes, against 0.92. Without silica, both were about twice as far off as predicting no change. Against internal photoemission, the conduction edges of insulators other than silica lay 0.5 eV too low on silicon, on average, and 0.5 eV too high on germanium. Barriers for holes were 0.7 eV too high on average, and Al₂O₃'s and HfO₂'s on silicon 0.9 to 2.3 eV too high. Nine of the alloy channels weren't compared, SiGe among them. The channel's gap, which the barrier for electrons subtracts, is unchecked, as are the density, the permittivity and the bonds.", "properties": {}}, "caveats": ["The potential feels no long-range field, and it sets where the ions near the interface end up, and so the interface's dipole. Melting eight pairs again in r²SCAN moved their mean barriers by up to 0.7 eV, and the standard errors leave that out.", "A stack has a gap if r²SCAN gives it over 0.3 eV at its one k-point. The others are averaged in, and the mean is unsound if they are the majority.", "By our own rule, a cell is partly crystallised if its cations' strongest Bragg peak is over half a perfect crystal's. Glassy ones have 0.15 to 0.4 of it, and some lie between.", "The hybrid's gaps of these glasses can miss those of real films by about 2 eV either way. Silica's is 9.9 eV against a measured 8.9 (Afanas'ev and Stesmans, 2000)."], "against_photoemission": "This very pair wasn't compared. In the check's Al₂O₃ on InGaAs₂, the insulator's conduction edge over the channel's valence edge is 0.27 eV below one group's measured value, and the barrier for holes is 1.33 eV above what follows from that group's gap of the insulator. This design may miss by another amount.", "this_stack": {"electron_barrier_ev": 3.308, "hole_barrier_ev": 3.231, "r2scan_gap_at_one_k_point_ev": 1.481}, "mean_of_all_stacks": {"electron_barrier_ev": 2.907, "hole_barrier_ev": 3.636, "percent_with_a_gap": 100.0}, "partly_crystallised": false, "strongest_bragg_peak_of_the_cations": 0.187, "mean_atom_of_the_channel_faces": {"bonds_to_insulator_anions": 2.125, "bonds_to_insulator_cations": 0.438, "bonds_along_the_face": 0.0, "share_with_under_four_bonds": 0.062}, "largest_force_left_ev_angstrom": 0.111, "quench_ps": 13.8, "structure_from_learned_potential": {"lattice_angstrom": [[11.782, 0.0, 0.0], [0.0, 11.782, 0.0], [0.0, 0.0, 32.842]], "sites_fractional": [["Ga", 0.0567, 0.0016, 0.4376], ["In", 0.3039, 0.2911, 0.4468], ["Ga", 0.0327, 0.517, 0.4467], ["In", 0.2706, 0.6941, 0.4599], ["Ga", 0.5341, 0.0447, 0.4369], ["In", 0.7651, 0.2232, 0.4515], ["Ga", 0.5241, 0.5018, 0.4426], ["In", 0.7391, 0.7347, 0.4518], ["As", 0.1293, 0.3752, 0.4051], ["As", 0.389, 0.1378, 0.3991], ["As", 0.1446, 0.8465, 0.4035], ["As", 0.3984, 0.6215, 0.4017], ["As", 0.6358, 0.3624, 0.4046], ["As", 0.9043, 0.1187, 0.4028], ["As", 0.6226, 0.8783, 0.4061], ["As", 0.887, 0.6249, 0.4063], ["Ga", 0.0044, 0.2533, 0.3586], ["In", 0.2481, 0.9965, 0.3591], ["Ga", 0.0053, 0.7536, 0.36], ["In", 0.254, 0.5046, 0.3578], ["Ga", 0.5107, 0.2584, 0.3568], ["In", 0.7583, 0.005, 0.3583], ["Ga", 0.5016, 0.7559, 0.3584], ["In", 0.7534, 0.5011, 0.3593], ["As", 0.1151, 0.125, 0.3139], ["As", 0.385, 0.375, 0.3139], ["As", 0.1151, 0.625, 0.3139], ["As", 0.385, 0.875, 0.3139], ["As", 0.6151, 0.125, 0.3139], ["As", 0.885, 0.375, 0.3139], ["As", 0.6151, 0.625, 0.3139], ["As", 0.885, 0.875, 0.3139], ["Ga", 0.0, 0.0, 0.269], ["In", 0.25, 0.25, 0.269], ["Ga", 0.0, 0.5, 0.269], ["In", 0.25, 0.75, 0.269], ["Ga", 0.5, 0.0, 0.269], ["In", 0.75, 0.25, 0.269], ["Ga", 0.5, 0.5, 0.269], ["In", 0.75, 0.75, 0.269], ["As", 0.1151, 0.375, 0.2242], ["As", 0.385, 0.125, 0.2242], ["As", 0.1151, 0.875, 0.2242], ["As", 0.385, 0.625, 0.2242], ["As", 0.6151, 0.375, 0.2242], ["As", 0.885, 0.125, 0.2242], ["As", 0.6151, 0.875, 0.2242], ["As", 0.885, 0.625, 0.2242], ["Ga", 0.0, 0.25, 0.1794], ["In", 0.25, 0.0, 0.1794], ["Ga", 0.0, 0.75, 0.1794], ["In", 0.25, 0.5, 0.1794], ["Ga", 0.5, 0.25, 0.1794], ["In", 0.75, 0.0, 0.1794], ["Ga", 0.5, 0.75, 0.1794], ["In", 0.75, 0.5, 0.1794], ["As", 0.1151, 0.125, 0.1345], ["As", 0.385, 0.375, 0.1345], ["As", 0.1151, 0.625, 0.1345], ["As", 0.385, 0.875, 0.1345], ["As", 0.6151, 0.125, 0.1345], ["As", 0.885, 0.375, 0.1345], ["As", 0.6151, 0.625, 0.1345], ["As", 0.885, 0.875, 0.1345], ["Ga", 0.998, 0.0022, 0.0922], ["In", 0.25, 0.2516, 0.087], ["Ga", 0.001, 0.5032, 0.0902], ["In", 0.2494, 0.7519, 0.088], ["Ga", 0.494, 0.0051, 0.088], ["In", 0.7407, 0.2562, 0.09], ["Ga", 0.489, 0.5087, 0.0899], ["In", 0.7473, 0.7513, 0.0926], ["As", 0.1157, 0.3871, 0.0431], ["As", 0.3796, 0.1291, 0.0367], ["As", 0.118, 0.8913, 0.0464], ["As", 0.3738, 0.6236, 0.039], ["As", 0.6087, 0.3915, 0.0479], ["As", 0.8738, 0.1183, 0.0496], ["As", 0.6106, 0.8689, 0.0476], ["As", 0.8866, 0.6349, 0.0484], ["Ga", 0.9781, 0.2609, 0.011], ["In", 0.2042, 0.0367, 0.9937], ["Ga", 0.999, 0.7665, 0.0067], ["In", 0.2502, 0.4909, 0.9881], ["Ga", 0.4889, 0.2859, 0.0005], ["In", 0.7738, 0.9608, 0.007], ["Ga", 0.5156, 0.7353, 0.0006], ["In", 0.7512, 0.5174, 0.0048], ["O", 0.0785, 0.169, 0.9812], ["O", 0.1636, 0.0986, 0.4558], ["Al", 0.0242, 0.3054, 0.8136], ["Al", 0.7059, 0.8641, 0.549], ["O", 0.1723, 0.3187, 0.8013], ["Al", 0.3853, 0.8766, 0.743], ["Al", 0.9634, 0.9424, 0.61], ["O", 0.6043, 0.1353, 0.4735], ["Al", 0.3812, 0.4124, 0.9142], ["Al", 0.1168, 0.5868, 0.5226], ["O", 0.2465, 0.9968, 0.5313], ["Al", 0.1986, 0.5823, 0.8853], ["O", 0.9103, 0.8679, 0.7922], ["O", 0.1742, 0.5712, 0.6685], ["La", 0.702, 0.8643, 0.762], ["O", 0.6561, 0.4887, 0.7631], ["O", 0.3814, 0.3018, 0.7882], ["O", 0.6636, 1.0, 0.8215], ["O", 0.379, 0.372, 0.5631], ["O", 0.7794, 0.8266, 0.8807], ["O", 0.6639, 0.6505, 0.6956], ["O", 0.0285, 0.5255, 0.7403], ["O", 0.5502, 0.6232, 0.6176], ["Al", 0.5487, 0.1978, 0.9168], ["Al", 0.2625, 0.2178, 0.7784], ["O", 0.5986, 0.4006, 0.6698], ["O", 0.0459, 0.3238, 0.6982], ["O", 0.8358, 0.2052, 0.9352], ["Al", 0.1551, 0.8492, 0.7262], ["Al", 0.7062, 0.9697, 0.6372], ["O", 0.9841, 0.4904, 0.6294], ["O", 0.1006, 0.6432, 0.4691], ["Al", 0.2842, 0.5345, 0.7057], ["O", 0.3842, 0.3627, 0.9678], ["Al", 0.3763, 0.4742, 0.5232], ["O", 0.4547, 0.546, 0.9169], ["O", 0.0486, 0.4553, 0.5028], ["O", 0.7138, 0.506, 0.5451], ["O", 0.7779, 0.2146, 0.6838], ["O", 0.7646, 0.0899, 0.756], ["O", 0.2464, 0.1235, 0.8196], ["Al", 0.9728, 0.5733, 0.8433], ["O", 0.0766, 0.6625, 0.9748], ["O", 0.4507, 0.8722, 0.5728], ["Al", 0.1089, 0.0664, 0.7251], ["O", 0.9808, 0.1057, 0.8021], ["Al", 0.6806, 0.1263, 0.7146], ["Al", 0.7365, 0.57, 0.7302], ["O", 0.4151, 0.4198, 0.4729], ["Al", 0.2807, 0.0338, 0.6676], ["Al", 0.7682, 0.0824, 0.9191], ["O", 0.1195, 0.9316, 0.8453], ["Al", 0.0101, 0.6715, 0.9283], ["O", 0.2469, 0.1628, 0.8992], ["O", 0.5535, 0.8937, 0.8875], ["O", 0.1603, 0.9634, 0.6896], ["O", 0.7034, 0.8505, 0.6045], ["O", 0.6625, 0.139, 0.8878], ["Al", 0.3469, 0.2307, 0.5545], ["O", 0.0799, 0.0358, 0.6078], ["O", 0.4591, 0.1426, 0.8548], ["Al", 0.4694, 0.0153, 0.5913], ["Al", 0.2098, 0.2441, 0.8559], ["O", 0.8475, 0.3481, 0.4869], ["La", 0.4967, 0.3772, 0.7291], ["O", 0.4769, 0.8249, 0.9571], ["O", 0.6761, 0.9817, 0.6917], ["O", 0.3897, 0.9871, 0.6997], ["O", 0.3551, 0.916, 0.7921], ["O", 0.2136, 0.1698, 0.5729], ["La", 0.4466, 0.7331, 0.8761], ["Al", 0.326, 0.8615, 0.541], ["O", 0.1198, 0.959, 0.7642], ["O", 0.0371, 0.6643, 0.8061], ["O", 0.4624, 0.4693, 0.823], ["O", 0.9157, 0.9496, 0.5578], ["La", 0.9746, 0.6301, 0.6806], ["O", 0.4918, 0.5478, 0.5403], ["O", 0.2557, 0.5196, 0.7613], ["O", 0.5028, 0.327, 0.8955], ["Al", 0.6175, 0.6063, 0.5258], ["Al", 0.5453, 0.9444, 0.9373], ["Al", 0.9033, 0.1465, 0.6656], ["O", 0.612, 0.2396, 0.9641], ["O", 0.8313, 0.6747, 0.7493], ["O", 0.2438, 0.7257, 0.8918], ["O", 0.3507, 0.8038, 0.4951], ["O", 0.1364, 0.593, 0.5809], ["Al", 0.3622, 0.0727, 0.8905], ["Al", 0.9519, 0.7379, 0.7709], ["O", 0.0598, 0.2574, 0.8631], ["O", 0.0332, 0.18, 0.5179], ["Al", 0.6622, 0.879, 0.8524], ["O", 0.166, 0.3497, 0.6258], ["O", 0.2812, 0.7812, 0.728], ["La", 0.5685, 0.4324, 0.5973], ["O", 0.0048, 0.8002, 0.6205], ["O", 0.9096, 0.3532, 0.5594], ["O", 0.2137, 0.8394, 0.5787], ["O", 0.9856, 0.9565, 0.4872], ["Al", 0.9293, 0.0663, 0.52], ["O", 0.3286, 0.012, 0.6176], ["O", 0.4638, 0.0744, 0.9314], ["O", 0.0114, 0.4542, 0.8164], ["O", 0.029, 0.8084, 0.9063], ["Al", 0.1838, 0.1218, 0.5079], ["O", 0.9256, 0.296, 0.7704], ["Al", 0.1021, 0.7425, 0.585], ["Al", 0.9588, 0.3965, 0.7306], ["Al", 0.7389, 0.3622, 0.6729], ["O", 0.2059, 0.1642, 0.6592], ["O", 0.4614, 0.1379, 0.5611], ["Al", 0.524, 0.931, 0.6821], ["O", 0.2624, 0.564, 0.5122], ["O", 0.6179, 0.7423, 0.5474], ["O", 0.8968, 0.8626, 0.9762], ["O", 0.0483, 0.5779, 0.8896], ["O", 0.9719, 0.2277, 0.627], ["O", 0.2053, 0.1764, 0.733], ["Al", 0.9791, 0.3256, 0.5137], ["Al", 0.5321, 0.6565, 0.6713], ["O", 0.7023, 0.4465, 0.944], ["O", 0.6633, 0.2761, 0.5443], ["O", 0.8622, 0.6839, 0.9288], ["O", 0.1681, 0.9656, 0.9372], ["Al", 0.9455, 0.8401, 0.5189], ["O", 0.3175, 0.3517, 0.8615], ["O", 0.8853, 0.0008, 0.9068], ["Al", 0.4595, 0.302, 0.8395], ["O", 0.8279, 0.4536, 0.7061], ["Al", 0.2102, 0.0029, 0.5841], ["O", 0.2437, 0.4863, 0.9238], ["O", 0.5621, 0.0185, 0.6331], ["O", 0.0344, 0.7662, 0.7266], ["Al", 0.8965, 0.148, 0.7613], ["Al", 0.7521, 0.3088, 0.9583], ["O", 0.3151, 0.9375, 0.8743], ["Al", 0.5954, 0.5508, 0.9339], ["Al", 0.3137, 0.445, 0.8095], ["Al", 0.7737, 0.6779, 0.8861], ["O", 0.8545, 0.0182, 0.6382], ["O", 0.8011, 0.1248, 0.5079], ["O", 0.6167, 0.629, 0.9793], ["La", 0.655, 0.4766, 0.8294], ["O", 0.8517, 0.3521, 0.9956], ["O", 0.3007, 0.3826, 0.6997], ["O", 0.286, 0.231, 0.5047], ["O", 0.5288, 0.8578, 0.732], ["O", 0.5157, 0.8037, 0.6529], ["O", 0.6232, 0.7699, 0.8192], ["Al", 0.1241, 0.2032, 0.6152], ["O", 0.9681, 0.105, 0.7132], ["O", 0.6227, 0.6064, 0.4713], ["Al", 0.5551, 0.7687, 0.5995], ["O", 0.8013, 0.8102, 0.5083], ["O", 0.8293, 0.5895, 0.8487], ["O", 0.4239, 0.5786, 0.6956], ["O", 0.6448, 0.999, 0.548], ["Al", 0.2573, 0.9727, 0.8241], ["O", 0.6841, 0.9932, 0.9517], ["Al", 0.1345, 0.494, 0.6238], ["Al", 0.6517, 0.134, 0.5267], ["Al", 0.1877, 0.2962, 0.6861], ["Al", 0.1722, 0.8652, 0.8952], ["Al", 0.0187, 0.9621, 0.8061], ["Al", 0.9175, 0.3669, 0.6122], ["Al", 0.1184, 0.5426, 0.7855], ["Al", 0.607, 0.1291, 0.837], ["O", 0.6039, 0.2732, 0.8208], ["La", 0.0422, 0.1218, 0.915], ["O", 0.0343, 0.7315, 0.5361], ["O", 0.7749, 0.378, 0.6225], ["O", 0.5595, 0.2001, 0.7218], ["O", 0.6365, 0.6265, 0.89], ["Al", 0.7717, 0.3741, 0.535], ["O", 0.2208, 0.5443, 0.8342], ["Al", 0.8885, 0.8545, 0.9198]]}, "structure_after_r2scan": {"lattice_angstrom": [[11.782, 0.0, 0.0], [0.0, 11.782, 0.0], [0.0, 0.0, 32.842]], "sites_fractional": [["Ga", 0.0472, 0.993, 0.4367], ["In", 0.3021, 0.287, 0.4455], ["Ga", 0.0275, 0.5105, 0.446], ["In", 0.269, 0.6812, 0.4597], ["Ga", 0.5242, 0.0357, 0.4379], ["In", 0.7555, 0.2076, 0.4543], ["Ga", 0.5242, 0.4938, 0.4425], ["In", 0.7347, 0.7289, 0.4524], ["As", 0.1259, 0.3694, 0.4047], ["As", 0.3856, 0.1326, 0.398], ["As", 0.1415, 0.8389, 0.4039], ["As", 0.3994, 0.6154, 0.4012], ["As", 0.6349, 0.3536, 0.4052], ["As", 0.8989, 0.1155, 0.4032], ["As", 0.6178, 0.8727, 0.4067], ["As", 0.8845, 0.623, 0.4063], ["Ga", 0.0007, 0.2497, 0.3587], ["In", 0.2432, 0.9912, 0.3597], ["Ga", 0.0028, 0.7514, 0.3596], ["In", 0.251, 0.5013, 0.358], ["Ga", 0.5083, 0.2551, 0.357], ["In", 0.7536, 0.0009, 0.359], ["Ga", 0.4994, 0.753, 0.3584], ["In", 0.7505, 0.497, 0.3602], ["As", 0.1151, 0.125, 0.3139], ["As", 0.385, 0.375, 0.3139], ["As", 0.1151, 0.625, 0.3139], ["As", 0.385, 0.875, 0.3139], ["As", 0.6151, 0.125, 0.3139], ["As", 0.885, 0.375, 0.3139], ["As", 0.6151, 0.625, 0.3139], ["As", 0.885, 0.875, 0.3139], ["Ga", 0.0, 0.0, 0.269], ["In", 0.25, 0.25, 0.269], ["Ga", 0.0, 0.5, 0.269], ["In", 0.25, 0.75, 0.269], ["Ga", 0.5, 0.0, 0.269], ["In", 0.75, 0.25, 0.269], ["Ga", 0.5, 0.5, 0.269], ["In", 0.75, 0.75, 0.269], ["As", 0.1151, 0.375, 0.2242], ["As", 0.385, 0.125, 0.2242], ["As", 0.1151, 0.875, 0.2242], ["As", 0.385, 0.625, 0.2242], ["As", 0.6151, 0.375, 0.2242], ["As", 0.885, 0.125, 0.2242], ["As", 0.6151, 0.875, 0.2242], ["As", 0.885, 0.625, 0.2242], ["Ga", 0.0, 0.25, 0.1794], ["In", 0.25, 0.0, 0.1794], ["Ga", 0.0, 0.75, 0.1794], ["In", 0.25, 0.5, 0.1794], ["Ga", 0.5, 0.25, 0.1794], ["In", 0.75, 0.0, 0.1794], ["Ga", 0.5, 0.75, 0.1794], ["In", 0.75, 0.5, 0.1794], ["As", 0.1151, 0.125, 0.1345], ["As", 0.385, 0.375, 0.1345], ["As", 0.1151, 0.625, 0.1345], ["As", 0.385, 0.875, 0.1345], ["As", 0.6151, 0.125, 0.1345], ["As", 0.885, 0.375, 0.1345], ["As", 0.6151, 0.625, 0.1345], ["As", 0.885, 0.875, 0.1345], ["Ga", 0.9971, 0.0027, 0.0918], ["In", 0.2486, 0.2526, 0.0866], ["Ga", 0.9997, 0.5042, 0.0901], ["In", 0.2475, 0.7535, 0.0877], ["Ga", 0.491, 0.0081, 0.088], ["In", 0.7387, 0.258, 0.0899], ["Ga", 0.4872, 0.5103, 0.0898], ["In", 0.7453, 0.7533, 0.0925], ["As", 0.1132, 0.3886, 0.0431], ["As", 0.3773, 0.1295, 0.0361], ["As", 0.1161, 0.8921, 0.0456], ["As", 0.3702, 0.6238, 0.0392], ["As", 0.6063, 0.3934, 0.0478], ["As", 0.8712, 0.1189, 0.0499], ["As", 0.6067, 0.8712, 0.0481], ["As", 0.8854, 0.6364, 0.0486], ["Ga", 0.9741, 0.2624, 0.0113], ["In", 0.2003, 0.0387, 0.9924], ["Ga", 0.995, 0.7678, 0.0061], ["In", 0.244, 0.4945, 0.9876], ["Ga", 0.4831, 0.2895, 0.0007], ["In", 0.7699, 0.9626, 0.0073], ["Ga", 0.5113, 0.7374, 0.0012], ["In", 0.749, 0.521, 0.0049], ["O", 0.0753, 0.1714, 0.9814], ["O", 0.1555, 0.0882, 0.4546], ["Al", 0.0173, 0.3025, 0.8126], ["Al", 0.7, 0.8533, 0.5496], ["O", 0.1648, 0.318, 0.8004], ["Al", 0.386, 0.8786, 0.742], ["Al", 0.9663, 0.9344, 0.6093], ["O", 0.5913, 0.1265, 0.4748], ["Al", 0.3746, 0.4153, 0.9147], ["Al", 0.1131, 0.5767, 0.5219], ["O", 0.247, 0.9881, 0.5293], ["Al", 0.191, 0.5826, 0.8836], ["O", 0.9091, 0.8631, 0.7901], ["O", 0.1745, 0.5631, 0.6676], ["La", 0.6996, 0.866, 0.7636], ["O", 0.6548, 0.4848, 0.7617], ["O", 0.376, 0.3042, 0.7887], ["O", 0.6581, 0.0043, 0.8223], ["O", 0.3788, 0.3585, 0.5613], ["O", 0.7725, 0.8305, 0.881], ["O", 0.6632, 0.6361, 0.6921], ["O", 0.0243, 0.5192, 0.7394], ["O", 0.5407, 0.6113, 0.617], ["Al", 0.5417, 0.2013, 0.9172], ["Al", 0.2578, 0.2185, 0.7782], ["O", 0.5962, 0.3856, 0.6686], ["O", 0.0472, 0.3184, 0.697], ["O", 0.8302, 0.2082, 0.9365], ["Al", 0.156, 0.8443, 0.7249], ["Al", 0.7083, 0.9594, 0.6363], ["O", 0.9841, 0.483, 0.6284], ["O", 0.0986, 0.6343, 0.4684], ["Al", 0.2825, 0.5257, 0.7051], ["O", 0.3763, 0.3653, 0.9686], ["Al", 0.374, 0.4635, 0.5224], ["O", 0.4484, 0.5491, 0.9192], ["O", 0.0425, 0.4464, 0.5014], ["O", 0.7112, 0.4955, 0.5457], ["O", 0.7786, 0.2058, 0.6826], ["O", 0.7662, 0.0801, 0.7542], ["O", 0.2425, 0.1258, 0.8201], ["Al", 0.9648, 0.5723, 0.8418], ["O", 0.0703, 0.6632, 0.9738], ["O", 0.447, 0.8574, 0.5722], ["Al", 0.112, 0.0613, 0.7225], ["O", 0.9776, 0.1009, 0.8011], ["Al", 0.6816, 0.1174, 0.7132], ["Al", 0.7362, 0.5634, 0.7281], ["O", 0.4138, 0.4119, 0.472], ["Al", 0.2847, 0.0263, 0.6644], ["Al", 0.7616, 0.0862, 0.9202], ["O", 0.118, 0.9288, 0.8432], ["Al", 0.0041, 0.6733, 0.927], ["O", 0.2399, 0.1654, 0.8996], ["O", 0.5477, 0.8996, 0.8892], ["O", 0.1646, 0.9569, 0.6877], ["O", 0.7052, 0.8393, 0.6043], ["O", 0.6567, 0.1432, 0.8886], ["Al", 0.3471, 0.2181, 0.5514], ["O", 0.0828, 0.0278, 0.6071], ["O", 0.4543, 0.1467, 0.8561], ["Al", 0.4808, 0.0016, 0.5867], ["Al", 0.2035, 0.2457, 0.8557], ["O", 0.8397, 0.3347, 0.4878], ["La", 0.4967, 0.3671, 0.7288], ["O", 0.4708, 0.8287, 0.9583], ["O", 0.6769, 0.9734, 0.6903], ["O", 0.3923, 0.9819, 0.6972], ["O", 0.3548, 0.9282, 0.7897], ["O", 0.2137, 0.1613, 0.5711], ["La", 0.4417, 0.7364, 0.8792], ["Al", 0.323, 0.8509, 0.5399], ["O", 0.1173, 0.9551, 0.762], ["O", 0.0314, 0.6595, 0.8042], ["O", 0.4559, 0.4728, 0.8242], ["O", 0.9166, 0.9412, 0.5576], ["La", 0.9726, 0.6257, 0.6783], ["O", 0.4891, 0.5371, 0.5392], ["O", 0.2511, 0.5156, 0.7604], ["O", 0.4959, 0.3311, 0.8964], ["Al", 0.6158, 0.595, 0.5259], ["Al", 0.5381, 0.9499, 0.9389], ["Al", 0.904, 0.1376, 0.6641], ["O", 0.6057, 0.2429, 0.9647], ["O", 0.829, 0.6713, 0.7463], ["O", 0.2373, 0.7263, 0.8906], ["O", 0.349, 0.7923, 0.4943], ["O", 0.1358, 0.5846, 0.5798], ["Al", 0.3554, 0.0759, 0.8907], ["Al", 0.9497, 0.7336, 0.7682], ["O", 0.0528, 0.2564, 0.8624], ["O", 0.0263, 0.1691, 0.5169], ["Al", 0.6546, 0.8844, 0.8535], ["O", 0.1667, 0.3423, 0.624], ["O", 0.2833, 0.78, 0.7289], ["La", 0.5632, 0.4199, 0.597], ["O", 0.0053, 0.7915, 0.62], ["O", 0.9084, 0.3439, 0.559], ["O", 0.2109, 0.832, 0.5773], ["O", 0.9749, 0.9473, 0.4858], ["Al", 0.92, 0.0568, 0.5194], ["O", 0.3338, 0.0076, 0.6142], ["O", 0.4557, 0.0788, 0.9323], ["O", 0.0, 0.4504, 0.8161], ["O", 0.023, 0.8114, 0.9059], ["Al", 0.1789, 0.1119, 0.5062], ["O", 0.9227, 0.29, 0.7683], ["Al", 0.1007, 0.7336, 0.5838], ["Al", 0.9574, 0.39, 0.7285], ["Al", 0.7381, 0.3527, 0.6716], ["O", 0.2078, 0.1569, 0.6582], ["O", 0.4672, 0.1271, 0.5561], ["Al", 0.5254, 0.9222, 0.6805], ["O", 0.2588, 0.5513, 0.5113], ["O", 0.6152, 0.7301, 0.548], ["O", 0.8913, 0.8637, 0.9765], ["O", 0.0409, 0.5797, 0.8882], ["O", 0.9735, 0.2193, 0.6261], ["O", 0.2046, 0.1733, 0.7326], ["Al", 0.9741, 0.3158, 0.5128], ["Al", 0.5288, 0.6462, 0.6706], ["O", 0.6981, 0.4489, 0.9449], ["O", 0.6576, 0.267, 0.546], ["O", 0.8563, 0.6864, 0.9282], ["O", 0.1623, 0.9665, 0.9363], ["Al", 0.941, 0.8316, 0.5187], ["O", 0.3109, 0.3531, 0.8617], ["O", 0.8782, 0.0037, 0.9082], ["Al", 0.4532, 0.3059, 0.8407], ["O", 0.8254, 0.4448, 0.7047], ["Al", 0.2119, 0.9965, 0.5824], ["O", 0.2369, 0.4891, 0.9232], ["O", 0.5642, 0.008, 0.6312], ["O", 0.0351, 0.761, 0.7245], ["Al", 0.897, 0.1414, 0.7593], ["Al", 0.7463, 0.3113, 0.9597], ["O", 0.3107, 0.9402, 0.8738], ["Al", 0.5906, 0.5525, 0.9348], ["Al", 0.31, 0.4472, 0.8084], ["Al", 0.7671, 0.6814, 0.8855], ["O", 0.8562, 0.0088, 0.6375], ["O", 0.7871, 0.1091, 0.5096], ["O", 0.6119, 0.6307, 0.9804], ["La", 0.649, 0.4801, 0.8281], ["O", 0.8467, 0.3539, 0.9971], ["O", 0.3012, 0.3744, 0.6991], ["O", 0.2829, 0.2199, 0.5024], ["O", 0.5291, 0.8535, 0.7313], ["O", 0.5149, 0.7933, 0.6524], ["O", 0.616, 0.7747, 0.8208], ["Al", 0.1259, 0.1959, 0.614], ["O", 0.9702, 0.0984, 0.7115], ["O", 0.6224, 0.5979, 0.4713], ["Al", 0.5493, 0.7555, 0.5991], ["O", 0.7955, 0.8033, 0.509], ["O", 0.8219, 0.5933, 0.8479], ["O", 0.4226, 0.57, 0.6962], ["O", 0.6299, 0.9865, 0.5503], ["Al", 0.2558, 0.975, 0.8231], ["O", 0.6768, 0.9983, 0.9532], ["Al", 0.1346, 0.4863, 0.623], ["Al", 0.6295, 0.1256, 0.5292], ["Al", 0.1882, 0.2876, 0.6859], ["Al", 0.1662, 0.8668, 0.8938], ["Al", 0.0171, 0.958, 0.8039], ["Al", 0.9183, 0.3586, 0.6116], ["Al", 0.1123, 0.536, 0.7846], ["Al", 0.6013, 0.1333, 0.8377], ["O", 0.5978, 0.2774, 0.8217], ["La", 0.0354, 0.125, 0.9151], ["O", 0.0304, 0.7224, 0.5353], ["O", 0.7753, 0.3686, 0.6215], ["O", 0.5612, 0.1906, 0.7222], ["O", 0.6309, 0.6289, 0.8911], ["Al", 0.7681, 0.3625, 0.5364], ["O", 0.2118, 0.5413, 0.8329], ["Al", 0.8823, 0.8566, 0.9198]]}, "definitions": "The barrier for holes is the channel's valence edge less the insulator's, and that for electrons is the insulator's conduction edge less the channel's. By our own rule, the glass's valence edge passes over one filled level for every 20 anions, which in oxides usually puts it 0.2 to 0.7 eV under the highest, and with nitrogen can put it further. Its conduction edge passes over up to as many empty levels that are spread over fewer than ten atoms.", "run_times": ["r²SCAN and HSE06 on the channel's crystal in our DFT code (8 atoms): 279 s on 16 vCPUs (AMD EPYC).", "melt, quench and vibrations of the glass with PET-MAD, 6 runs (120 atoms): 2,777 to 2,895 s each on 4 vCPUs (AMD EPYC).", "r²SCAN relaxation of the glass in our DFT code, 6 runs (120 atoms): 106 to 367 s each on 16 vCPUs (AMD EPYC, Intel Xeon).", "levels of the glass in our DFT code, once with HSE06 and twice with dielectric-dependent PBE0, 6 runs (120 atoms): 172 to 497 s each on 16 vCPUs (AMD EPYC, Intel Xeon).", "melt and quench of the insulator on the channel with PET-MAD, 10 runs (265 atoms): 664 to 1,689 s each on 16 vCPUs (AMD EPYC, Intel Xeon).", "r²SCAN relaxation of the stack in our DFT code, 10 runs (265 atoms): 257 to 719 s each on 16 vCPUs (AMD EPYC, Intel Xeon)."]}